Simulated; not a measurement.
{"formula": "Ni12Zn3Al", "space_group": "P4/mmm", "property": "magnetocrystalline anisotropy and orbital moments", "method": {"name": "r²SCAN with spin–orbit coupling, in the projected form, by second variation, summed by tetrahedra, without the spins' canting", "program": "dft", "known_error": "On 20 ferromagnetic metals in our tests, given their measured structures and orders, it had the measured easy direction for 16 and the anisotropy constant within a factor of two for 10, but another order can reverse its sign. r²SCAN has no unique form for spins that can tilt. On 60 random magnets with small cells, in the DFT code but with smearing, older PAW data and coarser k-meshes, the spin–orbit part in its multicollinear form, which we trust less, differed from the projected form's by a median of 21%, and had the other sign for 6."}, "notes": ["The anisotropy is for 0 K, and includes the dipolar energy. We haven't tested the orbital moments against measurements.", "An element's sites are numbered as they come in the structure.", "The remaining notes are on the crystal's structure and ground state.", "r²SCAN can give a metal moments that are too large, or that the real one lacks, and can choose the wrong order."], "values": {"anisotropy_constant_MJ_per_m3": -0.12, "anisotropy_energy_meV_per_magnetic_atom": -0.011, "easy_plane_at_right_angles_to": "c", "direction_is_clear_of_the_k_point_error": true, "field_that_turns_it_out_of_the_plane_T": 0.88, "spin_magnetisation_T": 0.35, "orbital_moments_μB": {"spins along c": {"Ni1": 0.042, "Ni2": 0.023, "Ni3": 0.041, "Ni4": 0.033, "Ni5": 0.026}, "spins along a": {"Ni1": 0.03, "Ni2": 0.022, "Ni3": 0.034, "Ni4": 0.039, "Ni5": 0.028}}}, "structure": {"cell": {"a": 3.531, "c": 14.127}, "sites": [["Ni", "1a", 0, 0, 0], ["Ni", "1b", 0, 0, 0.5], ["Ni", "2g", 0, 0, 0.2504], ["Ni", "4i", 0, 0.5, 0.1251], ["Ni", "4i", 0, 0.5, 0.3756], ["Zn", "1c", 0.5, 0.5, 0], ["Zn", "2h", 0.5, 0.5, 0.2499], ["Al", "1d", 0.5, 0.5, 0.5]], "relaxed_in": "r²SCAN", "starting_structure": "a calculated one from the Alexandria database"}, "ground_state": {"method": "r²SCAN", "program": "dft", "energy_above_hull_meV_per_atom": 17, "magnetic_order": "ferromagnetic"}, "notes_on_the_results": {"notes": ["Spin–orbit coupling is added to the collinear state by second variation. In r²SCAN the spin moments within atomic spheres are Ni1 0.53, Ni2 0.42, Ni3 0.53, Ni4 0.54, Ni5 0.45, Al −0.03 μB.", "The spins lie in the plane at right angles to c. Along c they cost 0.0112 meV per magnetic atom more, so K = −0.123 MJ/m³, to within about 0.026 from the k-points and how they are summed.", "In meV per magnetic atom, the energy along a less that along c is made of −0.0064 from spin–orbit coupling in second variation with smearing, −0.0048 from removing the smearing and +0.0000 from the dipolar fields between the atoms (without a sample's shape). Half the change in each element's spin–orbit energy is Ni −0.0062, Zn +0.0001, Al +0.0000. That splits what two elements cause together equally between them, and would add up to the first part if second order were exact. The shares leave out what removing the smearing adds, so they are at best a rough guide to which element causes the anisotropy.", "Orbital moments are means over a site's atoms, projected on orthogonalised (Löwdin) atomic orbitals, in second variation, and positive where parallel to the atom's spin.", "As a magnet it has no easy axis, and so no magnetic hardness.", "The dipolar part is summed over the spin density of the run without spin–orbit coupling. It leaves out each atom's field on itself, taking an atom to be all the points that lie nearest to it.", "In its projected form, r²SCAN sees the spin density only along the direction that is being tested, so a tilt of the spins away from that direction has no exchange field. Symmetry lets the spins cant when they lie along some of these directions. The projected form leaves out the energy of that canting, which can exceed the whole anisotropy, and reverse its sign.", "The finest k-mesh has 2,904 points. The directions' energies are summed on it by tetrahedra, which have no smearing but converge more slowly with the k-mesh. The density, the spin and orbital moments and the elements' shares have a Gaussian smearing of 0.1 eV. The PAW data and the cutoff, of 528 eV, are the defaults of the DFT code."]}, "run_times": {"this_property": ["r²SCAN single point (16 atoms, 363 k-points, spin-polarised): 28 s on 8 vCPUs (Intel Xeon).", "NumPy and SciPy, dipolar sum over the spin density: 7 s on 8 vCPUs (Intel Xeon).", "r²SCAN single point with force-theorem magnetic anisotropy, continued from the converged state (16 atoms, 363 k-points, 2,904-point k-mesh for the non-self-consistent bands, spin-polarised): 5.8 min on 8 vCPUs (Intel Xeon).", "Together these used 51 vCPU-minutes."]}}